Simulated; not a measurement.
{"formula": "C20H20N10NiO2S4", "space_group": "P-1", "property": "orbital make-up of the electronic states", "method": {"name": "r²SCAN+rVV10, with Löwdin's projections of the states", "program": "our DFT code", "known_error": "In our tests on 61 crystals, our DFT code and VASP agreed within 0.05 eV on a centre and 1 point on a share nine times in ten, but another choice of orbitals often changes a share by 10 to 60% of itself, and typically moves a centre by 0.1 eV, or by 0.3 for an early metal's d and 0.7 for a metal's p."}, "notes": ["Our DFT code projects the states on free atoms' orbitals, made orthogonal by Löwdin's method, and our own script averages over energy, so counts and shares are approximate.", "A shell's centre is the mean energy of the middle 80% of its filled states, over all its element's atoms, and its marks are the means around their 10% and 90% points. Its count includes its share of the bonds, so a formally empty shell has one too.", "Energies are from the valence-band top, and states are counted down to −12 eV. A shell may have gaps between its marks, so its centre is a mean and needn't be a level. Weight in a distant band can pull a mark far out, and the centre too.", "The shares of the highest filled and the lowest empty state are means over any states that are degenerate with them. Those within 0.3 eV can differ, since a flatter band nearby can outweigh that state.", "The rest of the states lies in shells that aren't named, such as most elements' outer s, or in no orbital, as between the atoms. Most metals' empty p shells aren't projected on, so their neighbours' counts and shares take in part of that weight."], "caution": "Some of these results are doubtful; see the notes after them.", "values": {"filled_shells": {"Ni 3d": {"electrons_per_atom": 8.7, "centre_eV": -1.16, "lower_mark_eV": -3.6, "upper_mark_eV": 0.0}, "C 2p": {"electrons_per_atom": 2.4, "centre_eV": -5.88, "lower_mark_eV": -9.5, "upper_mark_eV": -2.2}, "O 2p": {"electrons_per_atom": 4.6, "centre_eV": -4.69, "lower_mark_eV": -8.2, "upper_mark_eV": -2.3}, "N 2p": {"electrons_per_atom": 3.6, "centre_eV": -5.42, "lower_mark_eV": -9.7, "upper_mark_eV": -1.8}, "H 1s": {"electrons_per_atom": 0.5, "centre_eV": -7.45, "lower_mark_eV": -10.1, "upper_mark_eV": -4.4}, "S 3p": {"electrons_per_atom": 4.3, "centre_eV": -2.98, "lower_mark_eV": -6.9, "upper_mark_eV": -1.0}}, "shares_within_0.3_eV_of_the_valence_band_top_percent": {"Ni 3d": 70, "S 3p": 17, "N 2p": 6, "C 2p": 3, "the rest": 3}, "shares_within_0.3_eV_of_the_conduction_band_bottom_percent": {"C 2p": 65, "N 2p": 18, "O 2p": 11, "S 3p": 2, "Ni 3d": 1, "the rest": 3}, "shares_of_the_highest_filled_state_percent": {"Ni 3d": 65, "S 3p": 27, "N 2p": 5, "C 2p": 2, "the rest": 2}, "shares_of_the_lowest_empty_state_percent": {"C 2p": 66, "N 2p": 19, "O 2p": 9, "S 3p": 1, "Ni 3d": 1, "the rest": 4}}, "structure": {"cell": {"a": 7.323, "b": 7.528, "c": 11.981, "alpha": 93.03, "beta": 106.89, "gamma": 112.65}, "sites": [["Ni", "1a", 0, 0, 0], ["C", "2i", 0.0312, 0.3918, 0.306], ["C", "2i", 0.0562, 0.7488, 0.6305], ["C", "2i", 0.0642, 0.6296, 0.8149], ["C", "2i", 0.0841, 0.3149, 0.4943], ["C", "2i", 0.2391, 0.9157, 0.6852], ["C", "2i", 0.2305, 0.5427, 0.3897], ["C", "2i", 0.2487, 0.7979, 0.8707], ["C", "2i", 0.2839, 0.1191, 0.2848], ["C", "2i", 0.3344, 0.9384, 0.8071], ["C", "2i", 0.4265, 0.3724, 0.1837], ["O", "2i", 0.0633, 0.239, 0.5809], ["N", "2i", 0.2508, 0.4844, 0.4992], ["N", "2i", 0.2955, 0.077, 0.3926], ["N", "2i", 0.3703, 0.6985, 0.3775], ["N", "2i", 0.4165, 0.2982, 0.2812], ["N", "2i", 0.4206, 0.4484, 0.8004], ["H", "2i", 0.0013, 0.4785, 0.1348], ["H", "2i", 0.1857, 0.9501, 0.4008], ["H", "2i", 0.3044, 0.0255, 0.6358], ["H", "2i", 0.3265, 0.8199, 0.9654], ["H", "2i", 0.3018, 0.3843, 0.721], ["H", "2i", 0.3287, 0.7218, 0.2926], ["H", "2i", 0.3746, 0.5628, 0.5772], ["H", "2i", 0.4126, 0.166, 0.4686], ["H", "2i", 0.3956, 0.3935, 0.8727], ["H", "2i", 0.4782, 0.0672, 0.8531], ["S", "2i", 0.1035, 0.9245, 0.1707], ["S", "2i", 0.266, 0.2772, 0.037]], "relaxed_in": "r²SCAN+rVV10", "starting_structure": "a measured one from the Crystallography Open Database"}, "ground_state": {"method": "r²SCAN+rVV10", "program": "our DFT code", "energy_above_hull_meV_per_atom": 144, "magnetic_order": "none"}, "notes_on_the_results": {"notes": ["What a shell has below the lowest energy that is counted, as in the 2s bands of N, O and F, is left out, so its count can be short. That limit may run through a band here, so the marks and centres of H 1s may depend on it.", "The remaining notes are on the crystal's structure and ground state.", "In our tests on crystals of molecules, so narrow a gap in r²SCAN+rVV10 was typically 40 to 50% narrower than HSE06's."]}, "run_times": {"this_property": ["Our DFT code, r²SCAN+rVV10 single point with density of states (57 atoms, 48 k-points, 360-point k-mesh for the density of states): 2.2 min on 16 vCPUs (AMD EPYC)."]}}